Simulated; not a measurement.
{"formula": "Rb2KYF6", "space_group": "Fm-3m", "property": "electronic permittivity and Born charges", "method": {"name": "HSE06 perturbation theory, with the ions held, on the structure from r²SCAN", "program": "dft", "known_error": "In our tests of HSE06 on 19 crystals without moments, the electronic permittivity was typically 2% from the measured one, and at worst 35% too low."}, "notes": ["The indices and the reflectance, at normal incidence, hold well below the gap and above the vibrations, and the polarisability is by Clausius and Mossotti's relation.", "Tensors have x along a and y in the plane of a and b, and a Born tensor is that of the atom at its site's listed position, with a row for each direction of the field.", "The remaining notes are on the crystal's structure and ground state.", "The gap of a halide in r²SCAN is typically 25 to 35% too narrow, by our tests."], "caution": "Some of these results are doubtful; see the notes after them.", "structure": {"cell": {"a": 9.317}, "sites": [["Rb", "8c", 0.25, 0.25, 0.25], ["K", "4a", 0, 0, 0], ["Y", "4b", 0.5, 0.5, 0.5], ["F", "24e", 0.2685, 0, 0]], "relaxed_in": "r²SCAN", "starting_structure": "a calculated one from the Materials Cloud three-dimensional crystals database, as copied in the data set Massive Atomic Diversity"}, "values": {"electronic_permittivity": 1.93, "refractive_index": 1.39, "principal_refractive_indices": [1.39, 1.39, 1.39], "birefringence": 0.0, "reflectance_below_the_gap": 0.027, "electronic_polarisability_Å3_per_formula_unit": 11.4, "electronic_permittivity_tensor": [[1.93, 0, 0], [0, 1.93, 0], [0, 0, 1.93]], "born_charges_e": [{"site": "Rb", "mean": 1.2}, {"site": "K", "mean": 1.21}, {"site": "Y", "mean": 3.34}, {"site": "F", "mean": -1.16, "tensor": [[-1.67, 0, 0], [0, -0.9, 0], [0, 0, -0.9]]}]}, "ground_state": {"method": "r²SCAN", "program": "dft", "energy_above_hull_meV_per_atom": 37, "magnetic_order": "none"}, "notes_on_the_results": {"notes": ["The structure's stability wasn't tested in HSE06. In r²SCAN a vibration at Γ is imaginary, at 92i cm⁻¹.", "The remaining notes are on the crystal's structure and ground state.", "Another structure of this formula, one from the Materials Project in space group P2_1/c, lies 31 meV per atom below the crystal."]}, "run_times": {"this_property": ["HSE06 single point (10 atoms, 16 k-points): 6 s on 16 vCPUs (Intel Xeon).", "HSE06 DFPT permittivity and Born charges with their ground state (10 atoms, 16 k-points, further k-points of its own for the field's response): 17 s on 16 vCPUs (Intel Xeon).", "Together these used 6.1 vCPU-minutes."]}}